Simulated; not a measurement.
{"formula": "Ca2Pd2Cu", "space_group": "Immm", "property": "orbital make-up of the electronic states", "method": {"name": "r²SCAN, with Löwdin's projections of the states", "program": "our DFT code", "known_error": "In our tests on 61 crystals, our DFT code and VASP agreed within 0.05 eV on a centre and 1 point on a share nine times in ten, but another choice of orbitals often changes a share by 10 to 60% of itself, and typically moves a centre by 0.1 eV, or by 0.3 for an early metal's d and 0.7 for a metal's p."}, "notes": ["Our DFT code projects the states on free atoms' orbitals, made orthogonal by Löwdin's method, and our own script averages over energy, so counts and shares are approximate.", "A shell's centre is the mean energy of the middle 80% of its filled states, over all its element's atoms, and its marks are the means around their 10% and 90% points. Its count includes its share of the bonds, so a formally empty shell has one too.", "Energies are from the Fermi level, and states are counted down to −12 eV. A shell may have gaps between its marks, so its centre is a mean and needn't be a level. Weight in a distant band can pull a mark far out, and the centre too.", "Densities of states are of both spins, and are converged to about 5%, except beside narrow peaks and in dips. Those at the Fermi level are averaged over about 0.1 eV, so beside a steep edge they take in its tail.", "The empty d shell of Ca is projected on for the shares, and not for the counts.", "The d shell of Ca is wide enough to take in part of the neighbours' states, so its weight at the Fermi level can be too high."], "caution": "Some of these results are doubtful; see the notes after them.", "structure": {"cell": {"a": 4.26, "b": 5.615, "c": 8.583}, "sites": [["Ca", "4i", 0, 0, 0.3017], ["Pd", "4g", 0, 0.2541, 0], ["Cu", "2b", 0, 0.5, 0.5]], "relaxed_in": "r²SCAN", "starting_structure": "a calculated one from the Alexandria database"}, "values": {"filled_shells": {"Pd 4d": {"electrons_per_atom": 9.6, "centre_eV": -3.01, "lower_mark_eV": -4.0, "upper_mark_eV": -1.7}, "Cu 3d": {"electrons_per_atom": 9.8, "centre_eV": -2.55, "lower_mark_eV": -3.7, "upper_mark_eV": -1.7}}, "states_at_the_fermi_level_per_eV_per_atom": 0.31, "mean_states_per_eV_per_atom_in_ranges_from_the_fermi_level": {"−1.5 to 0 eV": 0.44, "−0.3 to 0 eV": 0.3, "0 to 0.3 eV": 0.34, "0 to 1.5 eV": 0.47}, "shares_at_the_fermi_level_percent": {"Ca 3d": 28, "Pd 4d": 14, "Cu 3d": 6, "the rest": 52}, "states_at_the_fermi_level_per_eV_per_atom_of_its_element": {"Ca 3d": 0.22, "Pd 4d": 0.11, "Cu 3d": 0.091}}, "ground_state": {"method": "r²SCAN", "program": "our DFT code", "energy_above_hull_meV_per_atom": 0, "magnetic_order": "none"}, "notes_on_the_results": {"notes": ["Within 1.5 eV of the Fermi level the density of states, per eV and atom and averaged over about 0.1 eV, is highest (0.73) at the lower end of that range. Within 1.5 eV of the Fermi level it is lowest (0.30) at −0.15 eV.", "The rest of the states lies in shells that aren't named, such as most elements' outer s, or in no orbital, as between the atoms. At the Fermi level it is so large that the named shells are a poor description. Most metals' empty p shells aren't projected on, so their neighbours' counts and shares take in part of that weight."]}, "run_times": {"this_property": ["Our DFT code, r²SCAN single point with density of states, 2 runs (5 atoms, 11×11×11 k-mesh, 19×19×19 k-mesh for the density of states): 19 to 23 s each on 16 vCPUs (AMD EPYC).", "Of these, the runs added for the analysis of the shells (methods run: r²SCAN) used 6.1 vCPU-minutes.", "Of these, the runs added for the analysis of the Fermi level (methods run: r²SCAN) used 5.1 vCPU-minutes.", "A calculation may also rest on runs that weren't added for it."]}}